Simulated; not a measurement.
{"formula": "MnSnSb", "space_group": "Fmmm", "property": "surface energy and work function", "of": {"face": "(1 1 1)", "termination": "Sn, with Mn at 0.37 Å beneath it as cut"}, "method": {"name": "r²SCAN on a slab", "program": "dft", "known_error": "In our r²SCAN tests on four faces of Fe and Ni, work functions were 0.25 to 1.0 eV too low, and Fe's mean surface energy matched measurement; other magnets' are untested."}, "notes": ["The slab was started in the crystal's magnetic order, and no other was tried at the face.", "The surface stress is rough: in our test on one face of a metal, it went from 0.8 to 1.9 N/m with the mesh and the thickness.", "The moments are sizes, for each element's outermost atoms, however deep those lie. Each is within a sphere whose radius is about 0.4 of its atom's shortest bond, so a change in that bond at the face changes the value by that alone.", "The slab is bare and stoichiometric. A learned potential (PET-OMat) chose its cut and starting positions, from which r²SCAN relaxed it. A reconstruction may have been missed, and no other thickness was tried.", "The values leave out spin–orbit coupling.", "The remaining notes are on the crystal's structure and ground state.", "r²SCAN puts grey tin, the reference for Sn, about 0.1 eV per atom too far below white tin, the metal (against the real difference in Mehl et al., arXiv:2010.07168). So a metal's formation energy can be about 0.1 eV too high for each Sn atom, as our fit to measured intermetallics also finds, with a wide scatter. That changes its energy above the hull only where elemental Sn is a competing phase.", "r²SCAN can give a metal moments that are too large, or that the real one lacks, and can choose the wrong order.", "r²SCAN's large moments on Mn made several metals' volumes over 5% too large in our tests."], "caution": "The crystal's structure or ground state is in some doubt; see the notes after the results.", "structure": {"cell": {"a": 5.825, "b": 9.179, "c": 9.712}, "sites": [["Mn", "8f", 0.25, 0.25, 0.25], ["Sn", "8h", 0, 0.1649, 0], ["Sb", "8i", 0, 0, 0.3403]], "relaxed_in": "r²SCAN", "starting_structure": "a calculated one, made by putting other elements into a structure from the Materials Project or the Crystallography Open Database and relaxing it with the learned potential PET-OMat", "slab": {"atoms": 18, "thickness_A": 13.2, "surface_cell": {"a": 5.44, "b": 5.66, "gamma": 106.0}}}, "values": {"surface_energy_J_per_m2": 0.54, "work_function_eV": 4.16, "tensile_surface_stress_averaged_over_directions_N_per_m": 0.7, "outer_atoms_move_out_from_slab_middle_A": {"Sn": -0.17}, "moment_within_spheres_of_topmost_atoms_μB": {"Mn": 3.94}, "their_moment_within_spheres_in_the_crystal_μB": {"Mn": 3.76}}, "ground_state": {"method": "r²SCAN", "program": "dft", "energy_above_hull_meV_per_atom": 175, "magnetic_order": "antiferromagnetic"}, "notes_on_the_results": {"notes": ["The cut breaks 6.8 Mn–Sb (2.86 Å), 6.8 Mn–Sn (2.94 Å), 6.8 Sn–Sn (3.03 to 3.30 Å) and 3.4 Mn–Mn (2.91 Å) bonds per nm², besides 20.3 Sn–Sb (3.63 to 3.64 Å) contacts, for the two new faces together.", "Another cut of this face gives 0.53 J/m².", "The remaining notes are on the crystal's structure and ground state.", "Against the structure on which the magnetic orders were first compared, the lowest one's relaxation strains the crystal by up to 3.6%."]}, "run_times": {"this_property": ["The learned potential PET-OMat, first guess at the structure, which DFT may not use (6 atoms): 10 s on 4 vCPUs (AMD EPYC).", "The learned potential PET-OMat, screening and relaxations of candidate slabs, 3 runs (at most 96 atoms): from 33 s (1 face) to 1.9 min (13 faces) on 16 vCPUs (AMD EPYC), summing to 3.0 min.", "r²SCAN relaxation in a fixed cell, 5 runs (spin-polarised, cell with vacuum): from 63 s (18 atoms, 49 k-points, 6 steps) to 11 min (36 atoms, 28 k-points, 8 steps) on 16 vCPUs, summing to 23 min.", "r²SCAN single point, 2 runs (spin-polarised): 2.7 min (6 atoms, 1,500 k-points) and 3.7 min (18 atoms, 100 k-points, cell with vacuum) on 4 vCPUs (AMD EPYC).", "r²SCAN single point, 7 runs (spin-polarised): from 76 s (6 atoms, 1,400 k-points) to 5.6 min (36 atoms, 60 k-points, cell with vacuum) on 16 vCPUs (Intel Xeon), summing to 19 min.", "Together these used 13 vCPU-hours.", "These runs were for 5 cuts of its faces together."]}}